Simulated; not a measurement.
{"subject": "A step of wet etching: the Si–N bond of Si(NHSiH₃)(NH₂)₂–NHSiH₃, attacked in water by HF, with 3 further water molecules", "context": "The cluster is a free molecule that stands for one site of silicon nitride, with no lattice to hold it. The etchant is met in dilute HF. Clusters and etchants are crossed systematically, so this needn't be a workable etch, and one step's rate isn't a film's etch rate.", "cluster_smiles": "N[Si:1](N)(N[SiH3])[NH:2][SiH3]", "etchant_smiles": "[FH:3]", "numbered_atoms": "1 is the centre, 2 leaves it, and 3 or an atom like it attacks. Protons on N, O, S and halogens are free to move, so the names are of the starting forms.", "total_charge": 0, "method": {"search": "A learned potential (OrbMol-v2), with a correction for the solvent that we fitted to DFT, searched at random for the complexes, intermediates and saddles, with protons passing directly or by way of the other molecules. It kept only paths on which the named etchant breaks the named bond, though a water may bind the centre too, and which leave the cluster's other bonds whole. So an attack by another of the molecules, on another bond or on a capping group may be faster. Most of that search ran on a quicker network that we taught to copy the potential, which then refined the lowest. All structures are closed shells, so no path by way of radicals, or of the solid's own electrons and holes, was searched.", "structures_and_vibrations": "B3LYP-D4 in PySCF, in a C-PCM continuum of water with SMD's radii (but at least 2 Å for metals), then converged the lowest candidates, followed each saddle downhill to both its ends by relaxations in short steps, and gave the vibrations, by differences of its forces. Its basis is def2-SVP on H to F, and def2-TZVP on heavier atoms without the main groups' f functions, with diffuse functions on N, chalcogens and halogens. Every structure, vibration and energy here is from DFT or beyond. ", "energies": "Final energies are single points by PySCF, in the def2-TZVPD basis with density fitting, in SMD's continuum of water at 25 °C, with SMD18's radii for Br and I and at least 2 Å for each metal. Elements past Kr have def2's scalar-relativistic core potentials, and there is no other relativity, no spin–orbit coupling and no counterpoise correction. The second continuum is C-PCM, with 1.2 times the van der Waals radii (1.32 Å for H, and at least 2.4 Å for metals) and no surface tensions. The values in a vacuum are on the same structures. There most ions with two or more negative charges don't bind their last electrons, which only the basis holds in. CCSD(T) is a composite estimate of its basis limit in a vacuum, with ωB97M-V's solvation energy added: Hartree–Fock in quadruple zeta, MP2's correlation extrapolated from triple and quadruple zeta (both by PySCF), and Psi4's DLPNO-CCSD(T) less its local MP2 in triple zeta, with its normal cut-offs, but for a tight one on pairs and looser ones on triples. The bases are jun-cc-pV(n+d)Z for H, B to F and Al to Cl, cc-pwCVnZ for the d block, and aug-cc-pwCVnZ less its highest diffuse shell for the heavier p block, with core potentials from Cu on. The d block's outer cores and the heavier p block's d shells are correlated, and other cores are frozen. On 14 small reactions of ours, the local approximation was 0.014 eV (0.6% of their mean size) from canonical CCSD(T) on average, and at most 0.04 eV (3%), and bound every complex a little too weakly.", "charges_and_bond_orders": "Charges, Wiberg's bond orders (both in intrinsic atomic orbitals) and frontier levels are ωB97M-V's in SMD. Atoms are numbered by their lines in that point's own structure, and angles are in degrees.", "free_energies": "A free energy adds to each method's energy the zero-point and thermal terms of a rigid rotor and harmonic oscillator, with Grimme's free-rotor entropy for soft modes, at 1 mol/L. Each state is the lowest arrangement that was found for it, with no symmetry number or entropy of conformers, so values are for one bond. Changes of conformer and of hydrogen bonds, the moves of protons away from an intermediate's centre or within the reactants' and products' complexes, and a metal's uptake of water are all taken to be fast.", "barriers_and_rates": "The barrier is the largest rise in free energy along the path, from the separate reactants, their complex, or any intermediate that is reached before that rise's top. B3LYP-D4, with estimated thermal terms, judges which minima off the path are so reached. But where such a minimum seemed deep enough to raise the barrier, and its way in lay within about 30 kJ/mol of that top, ωB97M-V at 25 °C settles it for all methods. Every method's barrier is along the path that is lowest by ωB97M-V, which needn't be its own lowest. Rates are Eyring's, with no tunnelling or recrossing. The continuum is that of pure water at 25 °C at every temperature, which is a rough stand-in for a hot or concentrated bath, and its own entropy is counted in the energy. Bringing molecules together costs a gas's entropy here, so a barrier from the separate reactants probably grows too fast with temperature, by roughly 15 kJ/mol in 100 K, and these rates give no reliable activation energy."}, "known_errors": "These calculations missed their check against measurements, in every method. On 31 measured rates of molecules in water, ωB97M-V's barriers are 13 kJ/mol (17%) off on average, which is over a hundredfold in rate. It orders 49 of 53 clearly different pairs of molecules' rates rightly, but its differences are about as far off as the measured ones are large. Against 19 etch rates of Si, Ge and their compounds, each taken as one site's barrier, it's 27 kJ/mol (30%) off, and orders only 16 of 21 clear pairs rightly, so it doesn't predict selectivities. Its 22 activation energies are 30 kJ/mol (51%) too low on average. No molecule tested an oxidation, fluoride's attack on Si, or any bond of Si or Ge but Si–O, and nothing tested HfO₂, ZrO₂, a low-k film or any III–V compound but AlN. For Si–N bonds, ωB97M-V's barriers are 38 kJ/mol (40%) too low on average against six etch rates of silicon nitride, and they wrongly make it faster than silica in dilute HF. In our own tests, three new searches in place of the one, with an earlier and less thorough way of following them up, moved 102 barriers by 4 kJ/mol (6%) on average, 13 of them by over 10, and by at most 26. Converging and vibrating the structures again in a triple-zeta basis on every atom moved 21 smaller cases' barriers by 1.2 kJ/mol (1.4%) on average, and by at most 4. The forces leave out the grid's response. Adding it, on a finer grid, moved 34 structures' free energies by 0.3 kJ/mol on average (0.4% of a typical barrier), and by at most 3.", "separate_reactants": {"about": "The zero of every level is the cluster alone at 1 mol/L, and the etchant together with its waters at 1 mol/L, each in the continuum.", "cluster": {"centre": "Si2", "centre's_charge": 1.74, "centre's_neighbours": [{"atoms": "Si2–N6", "group": "NH(Si), which leaves", "length_ang": 1.727, "bond_order": 0.76, "charge": -1.2, "hydrogen_bonds_accepted": 0}, {"atoms": "Si2–N1", "group": "NH₂", "length_ang": 1.717, "bond_order": 0.82, "charge": -1.05, "hydrogen_bonds_accepted": 0, "angle_from_the_leaving_atom": 105}, {"atoms": "Si2–N3", "group": "NH₂", "length_ang": 1.723, "bond_order": 0.78, "charge": -1.05, "hydrogen_bonds_accepted": 0, "angle_from_the_leaving_atom": 103}, {"atoms": "Si2–N4", "group": "NH(Si)", "length_ang": 1.727, "bond_order": 0.76, "charge": -1.2, "hydrogen_bonds_accepted": 0, "angle_from_the_leaving_atom": 118}], "highest_filled_eV": -9.36, "lowest_empty_eV": 0.837}, "etchant_with_its_waters": {"molecules": "HF + 3 H₂O", "highest_filled_eV": -11.694}}, "mechanism": "associative: the centre takes a new group, and the bond breaks afterwards", "lowest_path_found": [{"point": "the reactants' complex", "molecules": "Si₃H₁₃N₄⁺ + F⁻ + 3 H₂O", "free_energy_at_25_C_kJ_per_mol": {"ωB97M-V": 3.6, "PBE0-D3(BJ)": -3.2, "r²SCAN-D4": -2.3, "LC-ωPBE-D3(BJ)": -3.2, "ωB97M-V in C-PCM": 13.0}, "energy_without_thermal_terms_by_ωB97M-V_kJ_per_mol": -55.2, "centre": "Si2", "centre's_charge": 1.77, "centre's_neighbours": [{"atoms": "Si2–N6", "group": "NH(Si), which leaves", "length_ang": 1.707, "bond_order": 0.81, "charge": -1.19, "hydrogen_bonds_accepted": 0}, {"atoms": "Si2–N1", "group": "NH₂", "length_ang": 1.706, "bond_order": 0.84, "charge": -1.02, "hydrogen_bonds_accepted": 1, "angle_from_the_leaving_atom": 118}, {"atoms": "Si2–N3", "group": "NH₃", "length_ang": 1.819, "bond_order": 0.59, "charge": -0.81, "hydrogen_bonds_accepted": 0, "angle_from_the_leaving_atom": 105}, {"atoms": "Si2–N4", "group": "NH(Si)", "length_ang": 1.698, "bond_order": 0.82, "charge": -1.19, "hydrogen_bonds_accepted": 0, "angle_from_the_leaving_atom": 111}]}, {"point": "saddle 1", "what": "Between the two ends of its descents, Si2–F8 forms.", "unstable_mode_per_cm": "101i", "that_mode_mostly_changes": ["Si2–F8"], "free_energy_at_25_C_kJ_per_mol": {"ωB97M-V": 12.7, "PBE0-D3(BJ)": 19.4, "r²SCAN-D4": 11.5, "LC-ωPBE-D3(BJ)": 15.6, "ωB97M-V in C-PCM": 20.7}, "energy_without_thermal_terms_by_ωB97M-V_kJ_per_mol": -55.3, "centre": "Si2", "centre's_charge": 1.75, "centre's_neighbours": [{"atoms": "Si2–N6", "group": "NH(Si), which leaves", "length_ang": 1.711, "bond_order": 0.8, "charge": -1.18, "hydrogen_bonds_accepted": 0}, {"atoms": "Si2–N1", "group": "NH₂", "length_ang": 1.734, "bond_order": 0.78, "charge": -1.05, "hydrogen_bonds_accepted": 0, "angle_from_the_leaving_atom": 101}, {"atoms": "Si2–N3", "group": "NH₃", "length_ang": 1.861, "bond_order": 0.53, "charge": -0.78, "hydrogen_bonds_accepted": 0, "angle_from_the_leaving_atom": 110}, {"atoms": "Si2–N4", "group": "NH(Si)", "length_ang": 1.71, "bond_order": 0.82, "charge": -1.17, "hydrogen_bonds_accepted": 0, "angle_from_the_leaving_atom": 126}, {"atoms": "Si2–F8", "group": "F", "length_ang": 2.309, "bond_order": 0.16, "charge": -0.66, "hydrogen_bonds_accepted": 2, "angle_from_the_leaving_atom": 80}]}, {"point": "intermediate 1", "what": "an adduct", "molecules": "Si₃H₁₃N₄F + 3 H₂O", "free_energy_at_25_C_kJ_per_mol": {"ωB97M-V": -46.7, "PBE0-D3(BJ)": -42.9, "r²SCAN-D4": -50.0, "LC-ωPBE-D3(BJ)": -45.0, "ωB97M-V in C-PCM": -42.2}, "energy_without_thermal_terms_by_ωB97M-V_kJ_per_mol": -118.8, "centre": "Si2", "centre's_charge": 1.76, "centre's_neighbours": [{"atoms": "Si2–N6", "group": "NH(Si), which leaves", "length_ang": 1.742, "bond_order": 0.75, "charge": -1.18, "hydrogen_bonds_accepted": 0}, {"atoms": "Si2–N1", "group": "NH₂", "length_ang": 1.76, "bond_order": 0.72, "charge": -1.0, "hydrogen_bonds_accepted": 1, "angle_from_the_leaving_atom": 121}, {"atoms": "Si2–N3", "group": "NH₃", "length_ang": 2.002, "bond_order": 0.42, "charge": -0.77, "hydrogen_bonds_accepted": 0, "angle_from_the_leaving_atom": 90}, {"atoms": "Si2–N4", "group": "NH(Si)", "length_ang": 1.738, "bond_order": 0.75, "charge": -1.19, "hydrogen_bonds_accepted": 0, "angle_from_the_leaving_atom": 121}, {"atoms": "Si2–F8", "group": "F", "length_ang": 1.738, "bond_order": 0.45, "charge": -0.63, "hydrogen_bonds_accepted": 0, "angle_from_the_leaving_atom": 91}]}, {"point": "saddle 2", "what": "Between the two ends of its descents, H25 moves from O11 to N6 and H30 moves from O9 to O11.", "unstable_mode_per_cm": "894i", "that_mode_mostly_changes": ["O11–H30", "O9–H30"], "free_energy_at_25_C_kJ_per_mol": {"ωB97M-V": 17.7, "PBE0-D3(BJ)": 12.0, "r²SCAN-D4": 0.4, "LC-ωPBE-D3(BJ)": 12.0, "ωB97M-V in C-PCM": 23.8}, "energy_without_thermal_terms_by_ωB97M-V_kJ_per_mol": -43.8, "note": "By ωB97M-V, with the thermal terms, it lies under a neighbouring minimum, and so is no barrier from that side.", "centre": "Si2", "centre's_charge": 1.76, "centre's_neighbours": [{"atoms": "Si2–N6", "group": "NH₂(Si), which leaves", "length_ang": 1.864, "bond_order": 0.53, "charge": -0.98, "hydrogen_bonds_accepted": 0}, {"atoms": "Si2–N1", "group": "NH₃", "length_ang": 1.964, "bond_order": 0.46, "charge": -0.78, "hydrogen_bonds_accepted": 0, "angle_from_the_leaving_atom": 88}, {"atoms": "Si2–N3", "group": "NH₂", "length_ang": 1.707, "bond_order": 0.86, "charge": -1.03, "hydrogen_bonds_accepted": 0, "angle_from_the_leaving_atom": 116}, {"atoms": "Si2–N4", "group": "NH(Si)", "length_ang": 1.722, "bond_order": 0.79, "charge": -1.18, "hydrogen_bonds_accepted": 0, "angle_from_the_leaving_atom": 114}, {"atoms": "Si2–F8", "group": "F", "length_ang": 1.727, "bond_order": 0.46, "charge": -0.62, "hydrogen_bonds_accepted": 0, "angle_from_the_leaving_atom": 88}], "other_changing_bonds": [{"atoms": "N6–H25", "length_ang": 1.106, "bond_order": 0.65}, {"atoms": "O9–H30", "length_ang": 1.214, "bond_order": 0.43}, {"atoms": "O11–H25", "length_ang": 1.532, "bond_order": 0.2}, {"atoms": "O11–H30", "length_ang": 1.21, "bond_order": 0.43}]}, {"point": "intermediate 2", "what": "an adduct", "molecules": "Si₃H₁₄N₄F⁺ + OH⁻ + 2 H₂O", "free_energy_at_25_C_kJ_per_mol": {"PBE0-D3(BJ)": 18.2, "r²SCAN-D4": 9.1, "LC-ωPBE-D3(BJ)": 17.3, "ωB97M-V in C-PCM": 27.7}, "energy_without_thermal_terms_by_ωB97M-V_kJ_per_mol": -49.5, "note": "It's the same molecule as intermediate 4, but for its conformer and any protons away from the centre, with a like group named as the one that leaves. So no saddle need be crossed between them.", "centre": "Si2", "centre's_charge": 1.76, "centre's_neighbours": [{"atoms": "Si2–N6", "group": "NH₂(Si), which leaves", "length_ang": 1.88, "bond_order": 0.51, "charge": -0.96, "hydrogen_bonds_accepted": 0}, {"atoms": "Si2–N1", "group": "NH₃", "length_ang": 1.95, "bond_order": 0.47, "charge": -0.79, "hydrogen_bonds_accepted": 0, "angle_from_the_leaving_atom": 88}, {"atoms": "Si2–N3", "group": "NH₂", "length_ang": 1.706, "bond_order": 0.86, "charge": -1.03, "hydrogen_bonds_accepted": 0, "angle_from_the_leaving_atom": 115}, {"atoms": "Si2–N4", "group": "NH(Si)", "length_ang": 1.721, "bond_order": 0.79, "charge": -1.18, "hydrogen_bonds_accepted": 0, "angle_from_the_leaving_atom": 114}, {"atoms": "Si2–F8", "group": "F", "length_ang": 1.729, "bond_order": 0.46, "charge": -0.62, "hydrogen_bonds_accepted": 0, "angle_from_the_leaving_atom": 88}]}, {"point": "saddle 3", "what": "Between the two ends of its descents, H13 moves from N1 to O10.", "unstable_mode_per_cm": "355i", "that_mode_mostly_changes": ["O10–H13", "N1–H13"], "free_energy_at_25_C_kJ_per_mol": {"ωB97M-V": 20.1, "PBE0-D3(BJ)": 16.5, "r²SCAN-D4": 6.1, "LC-ωPBE-D3(BJ)": 15.8, "ωB97M-V in C-PCM": 30.0}, "energy_without_thermal_terms_by_ωB97M-V_kJ_per_mol": -47.1, "note": "By ωB97M-V, with the thermal terms, it lies under a neighbouring minimum, and so is no barrier from that side.", "centre": "Si2", "centre's_charge": 1.76, "centre's_neighbours": [{"atoms": "Si2–N6", "group": "NH₂(Si), which leaves", "length_ang": 2.011, "bond_order": 0.42, "charge": -0.95, "hydrogen_bonds_accepted": 0}, {"atoms": "Si2–N1", "group": "NH₃", "length_ang": 1.832, "bond_order": 0.58, "charge": -0.85, "hydrogen_bonds_accepted": 0, "angle_from_the_leaving_atom": 88}, {"atoms": "Si2–N3", "group": "NH₂", "length_ang": 1.712, "bond_order": 0.84, "charge": -1.03, "hydrogen_bonds_accepted": 0, "angle_from_the_leaving_atom": 89}, {"atoms": "Si2–N4", "group": "NH(Si)", "length_ang": 1.724, "bond_order": 0.79, "charge": -1.17, "hydrogen_bonds_accepted": 0, "angle_from_the_leaving_atom": 92}, {"atoms": "Si2–F8", "group": "F", "length_ang": 1.727, "bond_order": 0.47, "charge": -0.62, "hydrogen_bonds_accepted": 1, "angle_from_the_leaving_atom": 176}], "other_changing_bonds": [{"atoms": "N1–H13", "length_ang": 1.176, "bond_order": 0.56}, {"atoms": "O10–H13", "length_ang": 1.369, "bond_order": 0.31}]}, {"point": "intermediate 3", "what": "an adduct", "molecules": "Si₃H₁₃N₄F + 3 H₂O", "free_energy_at_25_C_kJ_per_mol": {"ωB97M-V": -5.7, "PBE0-D3(BJ)": -6.6, "r²SCAN-D4": -11.3, "LC-ωPBE-D3(BJ)": -5.4, "ωB97M-V in C-PCM": 0.9}, "energy_without_thermal_terms_by_ωB97M-V_kJ_per_mol": -79.9, "note": "It's the same molecule as intermediate 5, but for its conformer and any protons away from the centre, with a like group named as the one that leaves. So no saddle need be crossed between them.", "centre": "Si2", "centre's_charge": 1.76, "centre's_neighbours": [{"atoms": "Si2–N6", "group": "NH₂(Si), which leaves", "length_ang": 2.068, "bond_order": 0.38, "charge": -0.95, "hydrogen_bonds_accepted": 0}, {"atoms": "Si2–N1", "group": "NH₂", "length_ang": 1.755, "bond_order": 0.74, "charge": -1.0, "hydrogen_bonds_accepted": 1, "angle_from_the_leaving_atom": 89}, {"atoms": "Si2–N3", "group": "NH₂", "length_ang": 1.753, "bond_order": 0.74, "charge": -1.0, "hydrogen_bonds_accepted": 1, "angle_from_the_leaving_atom": 87}, {"atoms": "Si2–N4", "group": "NH(Si)", "length_ang": 1.74, "bond_order": 0.75, "charge": -1.18, "hydrogen_bonds_accepted": 0, "angle_from_the_leaving_atom": 90}, {"atoms": "Si2–F8", "group": "F", "length_ang": 1.721, "bond_order": 0.47, "charge": -0.64, "hydrogen_bonds_accepted": 0, "angle_from_the_leaving_atom": 179}]}, {"point": "saddle 4", "what": "Between the two ends of its descents, Si2–N6 breaks.", "unstable_mode_per_cm": "91i", "that_mode_mostly_changes": ["Si2–N6"], "free_energy_at_25_C_kJ_per_mol": {"ωB97M-V": -6.3, "PBE0-D3(BJ)": -4.3, "r²SCAN-D4": -9.6, "LC-ωPBE-D3(BJ)": -1.3, "ωB97M-V in C-PCM": -0.7}, "energy_without_thermal_terms_by_ωB97M-V_kJ_per_mol": -68.3, "note": "By ωB97M-V, with the thermal terms, it lies under a neighbouring minimum, and so is no barrier from that side.", "centre": "Si2", "centre's_charge": 1.82, "centre's_neighbours": [{"atoms": "Si2–N6", "group": "NH₂(Si), which leaves", "length_ang": 2.621, "bond_order": 0.15, "charge": -1.0, "hydrogen_bonds_accepted": 0}, {"atoms": "Si2–N1", "group": "NH₂", "length_ang": 1.735, "bond_order": 0.76, "charge": -1.0, "hydrogen_bonds_accepted": 1, "angle_from_the_leaving_atom": 83}, {"atoms": "Si2–N3", "group": "NH₂", "length_ang": 1.731, "bond_order": 0.78, "charge": -1.01, "hydrogen_bonds_accepted": 1, "angle_from_the_leaving_atom": 79}, {"atoms": "Si2–N4", "group": "NH(Si)", "length_ang": 1.72, "bond_order": 0.78, "charge": -1.18, "hydrogen_bonds_accepted": 0, "angle_from_the_leaving_atom": 83}, {"atoms": "Si2–F8", "group": "F", "length_ang": 1.659, "bond_order": 0.55, "charge": -0.61, "hydrogen_bonds_accepted": 0, "angle_from_the_leaving_atom": 179}]}, {"point": "the products' complex", "molecules": "Si₂H₁₀N₃OF + SiH₅N + 2 H₂O", "free_energy_at_25_C_kJ_per_mol": {"ωB97M-V": -73.4, "PBE0-D3(BJ)": -67.9, "r²SCAN-D4": -78.9, "LC-ωPBE-D3(BJ)": -70.1, "ωB97M-V in C-PCM": -68.9}, "energy_without_thermal_terms_by_ωB97M-V_kJ_per_mol": -144.9, "centre": "Si2", "centre's_charge": 1.8, "centre's_neighbours": [{"atoms": "Si2–N6", "group": "NH₂(Si), which leaves", "length_ang": 3.714, "bond_order": 0, "charge": -1.01, "hydrogen_bonds_accepted": 1}, {"atoms": "Si2–N1", "group": "NH₃", "length_ang": 1.986, "bond_order": 0.42, "charge": -0.77, "hydrogen_bonds_accepted": 0}, {"atoms": "Si2–N3", "group": "NH₂", "length_ang": 1.753, "bond_order": 0.73, "charge": -1.01, "hydrogen_bonds_accepted": 1}, {"atoms": "Si2–N4", "group": "NH(Si)", "length_ang": 1.738, "bond_order": 0.75, "charge": -1.19, "hydrogen_bonds_accepted": 0}, {"atoms": "Si2–F8", "group": "F", "length_ang": 1.735, "bond_order": 0.46, "charge": -0.64, "hydrogen_bonds_accepted": 0}, {"atoms": "Si2–O10", "group": "OH", "length_ang": 1.671, "bond_order": 0.72, "charge": -0.94, "hydrogen_bonds_accepted": 0}]}], "another_path": {"mechanism": "associative: the centre takes a new group, and the bond breaks afterwards", "points": ["the reactants' complex", "saddle 1", "intermediate 1", {"point": "saddle 5", "what": "Between the two ends of its descents, H27 moves from O10 to N4.", "unstable_mode_per_cm": "114i", "that_mode_mostly_changes": ["O10–H27"], "free_energy_at_25_C_kJ_per_mol": {"ωB97M-V": 12.8, "PBE0-D3(BJ)": 8.4, "r²SCAN-D4": -0.5, "LC-ωPBE-D3(BJ)": 8.4, "ωB97M-V in C-PCM": 19.4}, "energy_without_thermal_terms_by_ωB97M-V_kJ_per_mol": -54.9, "note": "By ωB97M-V, with the thermal terms, it lies under a neighbouring minimum, and so is no barrier from that side.", "centre": "Si2", "centre's_charge": 1.76, "centre's_neighbours": [{"atoms": "Si2–N6", "group": "NH(Si), which leaves", "length_ang": 1.728, "bond_order": 0.78, "charge": -1.17, "hydrogen_bonds_accepted": 0}, {"atoms": "Si2–N1", "group": "NH₃", "length_ang": 1.989, "bond_order": 0.44, "charge": -0.78, "hydrogen_bonds_accepted": 0, "angle_from_the_leaving_atom": 90}, {"atoms": "Si2–N3", "group": "NH₂", "length_ang": 1.71, "bond_order": 0.84, "charge": -1.03, "hydrogen_bonds_accepted": 0, "angle_from_the_leaving_atom": 131}, {"atoms": "Si2–N4", "group": "NH₂(Si)", "length_ang": 1.843, "bond_order": 0.55, "charge": -1.01, "hydrogen_bonds_accepted": 0, "angle_from_the_leaving_atom": 113}, {"atoms": "Si2–F8", "group": "F", "length_ang": 1.715, "bond_order": 0.48, "charge": -0.64, "hydrogen_bonds_accepted": 0, "angle_from_the_leaving_atom": 91}], "other_changing_bonds": [{"atoms": "N4–H27", "length_ang": 1.14, "bond_order": 0.6}, {"atoms": "O10–H27", "length_ang": 1.444, "bond_order": 0.25}]}, {"point": "intermediate 4", "what": "an adduct", "molecules": "Si₃H₁₄N₄F⁺ + OH⁻ + 2 H₂O", "free_energy_at_25_C_kJ_per_mol": {"ωB97M-V": 13.0, "PBE0-D3(BJ)": 8.5, "r²SCAN-D4": 0.1, "LC-ωPBE-D3(BJ)": 8.0, "ωB97M-V in C-PCM": 19.9}, "energy_without_thermal_terms_by_ωB97M-V_kJ_per_mol": -55.5, "note": "It's the same molecule as intermediate 2, but for its conformer and any protons away from the centre, with a like group named as the one that leaves. So no saddle need be crossed between them.", "centre": "Si2", "centre's_charge": 1.76, "centre's_neighbours": [{"atoms": "Si2–N6", "group": "NH(Si), which leaves", "length_ang": 1.727, "bond_order": 0.78, "charge": -1.17, "hydrogen_bonds_accepted": 0}, {"atoms": "Si2–N1", "group": "NH₃", "length_ang": 1.985, "bond_order": 0.44, "charge": -0.78, "hydrogen_bonds_accepted": 0, "angle_from_the_leaving_atom": 90}, {"atoms": "Si2–N3", "group": "NH₂", "length_ang": 1.71, "bond_order": 0.84, "charge": -1.03, "hydrogen_bonds_accepted": 0, "angle_from_the_leaving_atom": 131}, {"atoms": "Si2–N4", "group": "NH₂(Si)", "length_ang": 1.847, "bond_order": 0.54, "charge": -1.0, "hydrogen_bonds_accepted": 0, "angle_from_the_leaving_atom": 113}, {"atoms": "Si2–F8", "group": "F", "length_ang": 1.715, "bond_order": 0.48, "charge": -0.64, "hydrogen_bonds_accepted": 0, "angle_from_the_leaving_atom": 91}]}, {"point": "saddle 6", "what": "Between the two ends of its descents, H24 moves from N1 to O10.", "unstable_mode_per_cm": "735i", "that_mode_mostly_changes": ["O10–H24", "N1–H24"], "free_energy_at_25_C_kJ_per_mol": {"ωB97M-V": 20.9, "PBE0-D3(BJ)": 16.9, "r²SCAN-D4": 8.1, "LC-ωPBE-D3(BJ)": 16.6, "ωB97M-V in C-PCM": 28.2}, "energy_without_thermal_terms_by_ωB97M-V_kJ_per_mol": -41.1, "centre": "Si2", "centre's_charge": 1.77, "centre's_neighbours": [{"atoms": "Si2–N6", "group": "NH(Si), which leaves", "length_ang": 1.727, "bond_order": 0.77, "charge": -1.18, "hydrogen_bonds_accepted": 0}, {"atoms": "Si2–N1", "group": "NH₃", "length_ang": 1.83, "bond_order": 0.58, "charge": -0.87, "hydrogen_bonds_accepted": 0, "angle_from_the_leaving_atom": 112}, {"atoms": "Si2–N3", "group": "NH₂", "length_ang": 1.714, "bond_order": 0.84, "charge": -1.03, "hydrogen_bonds_accepted": 0, "angle_from_the_leaving_atom": 128}, {"atoms": "Si2–N4", "group": "NH₂(Si)", "length_ang": 2.034, "bond_order": 0.41, "charge": -0.95, "hydrogen_bonds_accepted": 0, "angle_from_the_leaving_atom": 90}, {"atoms": "Si2–F8", "group": "F", "length_ang": 1.717, "bond_order": 0.48, "charge": -0.64, "hydrogen_bonds_accepted": 0, "angle_from_the_leaving_atom": 92}], "other_changing_bonds": [{"atoms": "N1–H24", "length_ang": 1.209, "bond_order": 0.52}, {"atoms": "O10–H24", "length_ang": 1.317, "bond_order": 0.35}]}, {"point": "intermediate 5", "what": "an adduct", "molecules": "Si₃H₁₃N₄F + 3 H₂O", "free_energy_at_25_C_kJ_per_mol": {"ωB97M-V": -5.8, "PBE0-D3(BJ)": -2.5, "r²SCAN-D4": -6.9, "LC-ωPBE-D3(BJ)": -7.2, "ωB97M-V in C-PCM": 8.4}, "energy_without_thermal_terms_by_ωB97M-V_kJ_per_mol": -73.2, "note": "It's the same molecule as intermediate 3, but for its conformer and any protons away from the centre, with a like group named as the one that leaves. So no saddle need be crossed between them.", "centre": "Si2", "centre's_charge": 1.76, "centre's_neighbours": [{"atoms": "Si2–N6", "group": "NH(Si), which leaves", "length_ang": 1.735, "bond_order": 0.75, "charge": -1.18, "hydrogen_bonds_accepted": 0}, {"atoms": "Si2–N1", "group": "NH₂", "length_ang": 1.746, "bond_order": 0.76, "charge": -1.0, "hydrogen_bonds_accepted": 1, "angle_from_the_leaving_atom": 122}, {"atoms": "Si2–N3", "group": "NH₂", "length_ang": 1.747, "bond_order": 0.75, "charge": -1.0, "hydrogen_bonds_accepted": 1, "angle_from_the_leaving_atom": 118}, {"atoms": "Si2–N4", "group": "NH₂(Si)", "length_ang": 2.083, "bond_order": 0.37, "charge": -0.94, "hydrogen_bonds_accepted": 0, "angle_from_the_leaving_atom": 89}, {"atoms": "Si2–F8", "group": "F", "length_ang": 1.729, "bond_order": 0.47, "charge": -0.61, "hydrogen_bonds_accepted": 1, "angle_from_the_leaving_atom": 92}]}, "intermediate 3", "saddle 4", "the products' complex"]}, "net_reaction": {"about": "That bond's reaction with the neutral reagent, between separate molecules in the continuum with no explicit water, each at 1 mol/L but for water, which is pure. Against eight measured equilibria, ωB97M-V's net reactions are 28 kJ/mol (109%) too favourable for the four in which HF replaces a borate's OH, and 6 (47%) off on average for the rest. Against the NBS tables (Wagman et al., J. Phys. Chem. Ref. Data 11, Suppl. 2, 1982), ωB97M-V in SMD hydrates a lone HF 14 kJ/mol (43%) too weakly, and a water 4 kJ/mol (16%) too strongly, which by itself makes the side with HF too high.", "smiles": "F + N[Si](N)(N[SiH3])N[SiH3] >> N[SiH3] + N[Si](N)(F)N[SiH3]", "free_energy_at_25_C_kJ_per_mol": {"ωB97M-V": -82.1, "PBE0-D3(BJ)": -77.0, "r²SCAN-D4": -86.6, "LC-ωPBE-D3(BJ)": -76.7, "CCSD(T)": -80.0, "ωB97M-V in C-PCM": -83.5}, "energy_without_thermal_terms_by_ωB97M-V_kJ_per_mol": -72.4}, "other_saddles_or_held_points": {"about": "These are the structures' own B3LYP-D4 energies, with no thermal terms, above the reactants' complex. None is on the paths above.", "list": [{"between": ["an adduct", "an adduct"], "is_a_saddle": true, "energy_kJ_per_mol": -1.3, "changing_bonds_ang": ["N–H 1.25", "O–H 1.27"]}, {"between": ["an adduct", "an adduct"], "is_a_saddle": true, "energy_kJ_per_mol": 11.1, "changing_bonds_ang": ["N–H 1.44", "F–H 1.18", "O–H 1.11", "O–H 1.17"]}, {"between": ["the products' complex", "an adduct"], "is_a_saddle": true, "energy_kJ_per_mol": 11.8, "changing_bonds_ang": ["Si–N 2.72", "O–H 1.04", "O–H 1.51"]}, {"between": ["an adduct", "an adduct"], "is_a_saddle": true, "energy_kJ_per_mol": 15.2, "changing_bonds_ang": ["Si–F 2.37"]}, {"between": ["an adduct", "an adduct"], "is_a_saddle": true, "energy_kJ_per_mol": 35.5, "changing_bonds_ang": ["F–H 1.28", "O–H 1.25", "O–H 1.16", "O–H 1.10"]}, {"between": ["the reactants' complex", "an adduct"], "is_a_saddle": true, "energy_kJ_per_mol": 43.9, "changing_bonds_ang": ["Si–O 2.86"]}, {"between": ["intermediate 5", "intermediate 1"], "is_a_saddle": true, "energy_kJ_per_mol": 45.8, "changing_bonds_ang": ["N–H 1.29", "O–H 1.22", "O–H 1.91"]}]}, "starts_in_the_search": 9808, "series": ["Si(NH₂)–NHSiH₃, with NH₂ or NHSiH₃ on the centre, in which what changes is the number of NHSiH₃ groups on the centre", "Si(NHSiH₃)(NH₂)₂–NHSiH₃ with each etchant"], "structures_ang": {"the separate cluster": ["N -2.078 -1.458 -0.126", "Si -0.740 -0.382 -0.084", "N -0.831 1.268 -0.572", "N 0.408 -1.050 -1.188", "Si 1.712 -0.251 -1.990", "N -0.308 -0.267 1.584", "Si 0.581 0.983 2.375", "H -2.837 -1.350 0.543", "H -2.434 -1.792 -1.020", "H -0.946 1.498 -1.558", "H -1.343 1.936 0.000", "H 0.391 -2.064 -1.290", "H 2.580 0.507 -1.050", "H 2.537 -1.284 -2.667", "H 1.243 0.717 -3.017", "H -0.499 -1.092 2.153", "H 1.868 1.288 1.695", "H -0.177 2.261 2.452", "H 0.874 0.532 3.760"], "the reactants' complex": ["N 1.559 1.103 -1.528", "Si 0.252 0.241 -0.850", "N 1.026 -1.200 -0.054", "N -0.505 1.172 0.352", "Si -2.213 1.358 0.609", "N -0.908 -0.421 -1.912", "Si -1.534 0.244 -3.388", "F 2.280 -0.429 2.129", "O 3.262 1.671 0.862", "O -1.038 -2.460 1.453", "O 0.029 -0.798 3.345", "H 0.298 -1.833 0.347", "H 1.390 2.066 -1.823", "H 1.613 -1.758 -0.683", "H 1.619 -0.910 0.785", "H 0.098 1.662 1.016", "H -2.877 1.987 -0.560", "H -2.884 0.058 0.856", "H -2.385 2.230 1.795", "H -1.323 -1.311 -1.625", "H -3.018 0.238 -3.372", "H -1.086 -0.520 -4.581", "H -1.039 1.637 -3.492", "H -0.712 -1.928 2.223", "H 2.784 1.554 0.015", "H 2.939 0.909 1.408", "H 2.164 0.637 -2.206", "H -0.925 -3.385 1.717", "H 0.932 -0.638 2.942", "H 0.200 -1.177 4.220"], "saddle 1": ["N -1.156 0.875 2.311", "Si -0.169 0.410 0.963", "N -1.028 1.246 -0.460", "N 1.329 1.145 1.337", "Si 2.900 0.931 0.640", "N -0.465 -1.274 0.906", "Si -1.159 -2.249 2.154", "F 1.123 -0.148 -0.867", "O -2.409 -0.682 -2.080", "O 0.043 -1.796 -2.586", "O 0.994 1.775 -2.655", "H -0.986 1.767 2.773", "H -2.157 0.692 2.289", "H -1.597 0.566 -1.013", "H -0.385 1.686 -1.137", "H 1.334 1.644 2.227", "H 3.815 1.606 1.610", "H 3.123 1.613 -0.657", "H 3.367 -0.474 0.551", "H -0.067 -1.782 0.120", "H -0.414 -2.184 3.438", "H -2.571 -1.889 2.443", "H -1.127 -3.654 1.669", "H 1.697 2.423 -2.502", "H -1.575 -1.157 -2.322", "H -2.906 -1.312 -1.537", "H 0.526 -1.182 -1.972", "H 0.383 -1.596 -3.471", "H -1.669 1.973 -0.126", "H 1.204 1.027 -2.043"], "intermediate 1": ["N -0.003 1.969 0.375", "Si 0.035 0.606 -0.738", "N 1.813 0.097 0.030", "N -0.617 -0.910 -0.195", "Si -2.261 -1.405 -0.300", "N 0.754 0.758 -2.317", "Si -0.073 1.163 -3.774", "F -1.515 1.058 -1.382", "O 1.286 -0.520 2.918", "O 1.046 -2.935 1.622", "O -0.938 1.031 2.803", "H -0.670 1.383 1.898", "H -0.623 2.729 0.097", "H 2.175 -0.767 -0.383", "H 2.528 0.814 -0.126", "H -0.015 -1.567 0.303", "H -3.209 -0.507 0.415", "H -2.765 -1.547 -1.692", "H -2.356 -2.745 0.343", "H 1.748 0.571 -2.427", "H -1.144 0.199 -4.145", "H 0.937 1.148 -4.868", "H -0.690 2.517 -3.758", "H -1.735 0.504 2.642", "H 1.755 -0.404 3.757", "H 0.454 0.016 2.987", "H 0.324 -3.445 2.018", "H 1.765 -0.062 1.048", "H 1.111 -2.120 2.173", "H 0.883 2.373 0.675"], "saddle 2": ["N 0.443 -1.767 0.486", "Si -0.387 -0.116 1.151", "N -0.589 -0.833 2.686", "N -1.447 -0.075 -0.206", "Si -2.523 1.207 -0.629", "N 1.241 0.745 0.858", "Si 1.502 2.367 1.606", "F -1.021 1.388 1.718", "O 1.224 -1.331 -2.197", "O -1.273 -2.149 -2.564", "O 1.608 1.016 -1.740", "H 1.215 -2.095 1.075", "H 0.881 1.518 -2.135", "H -1.045 -0.341 3.448", "H -0.397 -1.805 2.906", "H -1.406 -0.828 -0.898", "H -3.599 1.436 0.370", "H -3.172 0.820 -1.910", "H -1.835 2.507 -0.847", "H 2.026 0.135 1.117", "H 0.684 3.355 0.883", "H 1.213 2.315 3.051", "H 2.940 2.657 1.398", "H 0.818 -1.676 -0.488", "H 1.367 0.878 -0.233", "H 1.972 -1.722 -2.669", "H -0.309 -1.889 -2.487", "H -1.321 -3.038 -2.184", "H -0.238 -2.532 0.461", "H 1.428 -0.146 -2.026"], "intermediate 2": ["N 0.465 -1.748 0.463", "Si -0.383 -0.130 1.144", "N -0.579 -0.857 2.675", "N -1.429 -0.063 -0.220", "Si -2.514 1.219 -0.624", "N 1.253 0.760 0.881", "Si 1.472 2.394 1.636", "F -1.021 1.367 1.729", "O 1.179 -1.440 -2.177", "O -1.293 -2.139 -2.559", "O 1.646 1.034 -1.836", "H 1.253 -2.063 1.038", "H 0.913 1.519 -2.244", "H -1.037 -0.374 3.441", "H -0.376 -1.828 2.888", "H -1.390 -0.811 -0.919", "H -3.594 1.424 0.376", "H -3.157 0.849 -1.914", "H -1.833 2.526 -0.818", "H 2.037 0.158 1.166", "H 0.635 3.360 0.906", "H 1.176 2.312 3.076", "H 2.905 2.711 1.434", "H 0.819 -1.661 -0.534", "H 1.393 0.880 -0.169", "H 1.884 -1.956 -2.593", "H -0.304 -1.923 -2.461", "H -1.393 -3.029 -2.192", "H -0.203 -2.526 0.457", "H 1.474 0.033 -2.050"], "saddle 3": ["N -1.279 0.937 0.008", "Si -0.193 -0.494 0.369", "N 1.428 -0.184 0.824", "N -0.939 -2.034 0.155", "Si -1.777 -2.947 1.363", "N 0.392 -0.441 -1.554", "Si 1.690 -1.556 -2.120", "F -0.708 -0.431 2.017", "O 1.424 2.236 -1.721", "O 0.069 3.058 0.391", "O -0.074 2.306 2.992", "H -2.078 0.958 0.648", "H -0.701 1.948 0.170", "H 1.653 -0.004 1.798", "H 2.147 0.177 0.207", "H -0.910 -2.481 -0.758", "H -2.218 -4.209 0.713", "H -2.984 -2.258 1.889", "H -0.922 -3.304 2.524", "H 0.716 0.540 -1.732", "H 2.978 -0.977 -1.691", "H 1.614 -1.626 -3.596", "H 1.463 -2.887 -1.524", "H -1.667 0.965 -0.939", "H -0.439 -0.558 -2.148", "H 0.932 2.646 -0.940", "H -0.471 3.843 0.218", "H 1.156 2.756 -2.493", "H -0.306 1.369 2.873", "H 0.004 2.650 2.058"], "intermediate 3": ["N -1.246 0.712 0.156", "Si -0.046 -0.442 0.710", "N 1.559 0.168 1.062", "N -0.397 -2.144 0.798", "Si -1.126 -2.954 2.137", "N 0.577 -0.675 -1.248", "Si -0.469 -1.477 -2.464", "F -0.564 -0.213 2.335", "O 1.886 2.822 0.201", "O 1.289 1.947 -2.324", "O -0.782 3.424 0.652", "H -0.935 2.446 0.503", "H -1.510 0.734 -0.827", "H 1.792 0.175 2.055", "H 2.349 -0.229 0.554", "H -0.085 -2.764 0.056", "H -2.468 -2.415 2.479", "H -0.311 -2.934 3.381", "H -1.295 -4.379 1.740", "H 1.473 -1.177 -1.216", "H 0.095 -1.236 -3.810", "H -1.822 -0.894 -2.362", "H -0.482 -2.923 -2.162", "H -2.103 0.695 0.708", "H 0.827 0.274 -1.600", "H 1.797 1.892 0.551", "H 0.492 2.419 -2.608", "H 1.528 2.353 -1.451", "H -1.035 3.580 1.575", "H 1.011 3.217 0.420"], "saddle 4": ["N -1.179 0.760 0.182", "Si -0.107 -0.352 0.971", "N 1.528 0.205 1.088", "N -0.443 -2.038 0.947", "Si -1.160 -2.995 2.201", "N 0.727 -0.796 -1.474", "Si -0.390 -1.538 -2.600", "F -0.605 -0.063 2.527", "O 1.780 2.853 0.131", "O 1.239 2.061 -2.441", "O -0.834 3.437 0.937", "H -0.986 2.472 0.728", "H -1.115 0.855 -0.829", "H 1.867 0.261 2.050", "H 2.234 -0.271 0.529", "H -0.181 -2.564 0.117", "H -2.508 -2.501 2.586", "H -0.339 -3.037 3.440", "H -1.290 -4.377 1.676", "H 1.586 -1.337 -1.345", "H 0.157 -1.683 -3.975", "H -1.602 -0.689 -2.659", "H -0.732 -2.884 -2.083", "H -2.162 0.609 0.419", "H 1.007 0.152 -1.768", "H 1.733 1.926 0.490", "H 0.345 2.372 -2.647", "H 1.425 2.414 -1.534", "H -0.925 3.504 1.899", "H 0.930 3.243 0.434"], "the products' complex": ["N 1.267 1.763 -0.773", "Si 0.144 0.653 0.431", "N 1.227 1.059 1.749", "N -1.264 1.586 0.020", "Si -2.855 1.340 0.639", "N -1.465 -2.601 -0.352", "Si -2.486 -2.360 -1.737", "F -0.815 -0.328 1.494", "O 3.450 -0.606 1.601", "O 0.575 -0.639 -0.537", "O 4.025 0.623 -0.796", "H 1.317 2.750 -0.505", "H -1.209 -3.566 -0.138", "H 2.610 -0.066 1.696", "H 1.724 1.948 1.715", "H -1.177 2.343 -0.654", "H -3.423 0.001 0.333", "H -2.960 1.533 2.110", "H -3.735 2.352 -0.009", "H 3.150 -1.520 1.485", "H -3.924 -2.680 -1.516", "H -2.397 -0.942 -2.157", "H -1.970 -3.239 -2.815", "H 0.910 1.738 -1.732", "H 3.888 0.101 0.032", "H -1.731 -2.129 0.515", "H -0.027 -1.419 -0.460", "H 0.840 0.936 2.684", "H 2.239 1.408 -0.816", "H 4.071 -0.038 -1.503"], "saddle 5": ["N 1.137 1.855 0.594", "Si 0.617 0.011 1.126", "N 0.745 0.473 2.768", "N -1.010 0.334 0.324", "Si -2.298 1.072 1.316", "N 1.799 -0.635 0.044", "Si 2.110 -2.309 -0.257", "F 0.106 -1.568 1.560", "O -0.445 -0.538 -3.128", "O -0.373 1.679 -1.779", "O -1.837 -1.982 -1.282", "H 0.706 2.584 1.171", "H 2.148 2.010 0.645", "H 1.124 1.355 3.098", "H 0.623 -0.203 3.516", "H -1.358 -0.564 -0.070", "H -2.605 0.198 2.467", "H -1.817 2.396 1.763", "H -3.489 1.220 0.450", "H -1.262 -2.721 -1.031", "H 2.558 -3.050 0.951", "H 0.943 -3.038 -0.817", "H 3.206 -2.368 -1.260", "H 0.822 2.031 -0.383", "H 2.384 0.006 -0.487", "H -0.896 -0.399 -3.973", "H -0.824 0.963 -0.608", "H -1.036 2.334 -2.038", "H -1.345 -1.520 -2.010", "H -0.434 0.374 -2.668"], "intermediate 4": ["N 1.077 1.877 0.564", "Si 0.568 0.038 1.109", "N 0.674 0.512 2.748", "N -1.058 0.345 0.289", "Si -2.359 1.082 1.271", "N 1.764 -0.609 0.044", "Si 2.080 -2.283 -0.254", "F 0.057 -1.540 1.545", "O -0.498 -0.543 -3.162", "O -0.362 1.677 -1.831", "O -1.894 -1.963 -1.299", "H 0.634 2.609 1.128", "H 2.087 2.042 0.624", "H 1.041 1.399 3.076", "H 0.545 -0.158 3.500", "H -1.400 -0.558 -0.102", "H -2.664 0.205 2.419", "H -1.888 2.409 1.716", "H -3.543 1.219 0.394", "H -1.365 -2.732 -1.040", "H 2.516 -3.025 0.958", "H 0.919 -3.011 -0.827", "H 3.186 -2.340 -1.246", "H 0.771 2.036 -0.420", "H 2.355 0.032 -0.482", "H -0.427 0.358 -2.681", "H -0.870 0.960 -0.629", "H -0.993 2.342 -2.140", "H -1.367 -1.523 -2.017", "H 0.414 -0.857 -3.254"], "saddle 6": ["N 0.656 1.807 0.945", "Si 0.716 -0.004 1.199", "N 0.100 -0.667 2.655", "N -1.160 -0.013 0.413", "Si -2.584 0.495 1.372", "N 1.304 -0.840 -0.193", "Si 2.952 -1.230 -0.535", "F 2.300 0.119 1.850", "O -0.636 0.091 -3.117", "O -0.252 2.049 -1.390", "O -1.627 -2.054 -1.708", "H 0.029 2.294 1.593", "H 1.577 2.234 1.069", "H 0.750 -0.928 3.391", "H -0.756 -1.208 2.714", "H -1.344 -0.931 -0.027", "H -2.926 -0.595 2.307", "H -2.226 1.735 2.092", "H -3.709 0.748 0.443", "H -1.005 -2.790 -1.807", "H 3.565 -2.142 0.465", "H 2.963 -1.924 -1.850", "H 3.830 -0.036 -0.643", "H 0.254 2.027 -0.174", "H 0.645 -1.126 -0.914", "H -0.472 0.859 -2.483", "H -1.071 0.635 -0.397", "H -0.848 2.806 -1.481", "H -1.248 -1.325 -2.261", "H 0.223 -0.089 -3.526"], "intermediate 5": ["N 0.374 1.672 -1.176", "Si 0.228 0.250 -0.174", "N 0.973 0.236 1.406", "N -1.434 1.134 0.718", "Si -2.985 1.247 -0.188", "N -0.766 -1.099 -0.627", "Si -0.392 -2.319 -1.790", "F 1.626 -0.455 -0.906", "O 0.864 -2.405 2.343", "O 3.018 -2.499 0.483", "O 1.780 3.587 0.365", "H -1.131 2.069 1.017", "H -0.453 2.205 -1.437", "H 0.648 0.885 2.120", "H 1.993 0.250 1.398", "H -1.599 0.629 1.598", "H -3.843 2.253 0.475", "H -3.614 -0.087 -0.143", "H -2.674 1.662 -1.570", "H -1.632 -1.266 -0.120", "H -1.641 -3.087 -2.038", "H 0.649 -3.288 -1.357", "H 0.059 -1.728 -3.076", "H 2.644 -1.806 -0.092", "H 0.798 -1.453 2.048", "H 0.094 -2.839 1.946", "H 0.956 1.557 -2.005", "H 2.324 -2.607 1.169", "H 1.294 2.924 -0.196", "H 1.840 4.378 -0.190"]}, "run_times": ["search by a learned potential (OrbMol-v2) plus a model of solvation (30 atoms): 842 s on 32 vCPUs (AMD EPYC).", "convergence of saddles, with the descents to their ends, by B3LYP-D4 in C-PCM water, in PySCF, 13 runs (30 atoms): 352 to 2,297 s each on 8 vCPUs (AMD EPYC, Intel Xeon).", "relaxation of the lowest candidates by B3LYP-D4 in C-PCM water, in PySCF, 9 runs (19 to 30 atoms): 55 to 666 s each on 8 vCPUs (AMD EPYC).", "vibrations by B3LYP-D4 in C-PCM water, in PySCF, 13 runs (30 atoms): 527 to 827 s each on 32 vCPUs (AMD EPYC, Intel Xeon).", "def2-TZVPD single points in PySCF, in four functionals in SMD water, and in ωB97M-V also in C-PCM and a vacuum, 22 runs (2 to 30 atoms): 11 to 1,374 s each on 4 vCPUs (AMD EPYC, Intel Xeon).", "search by a learned potential (OrbMol-v2) plus a model of solvation, 3 runs (11 to 19 atoms): 185 to 451 s each on 16 vCPUs (AMD EPYC).", "vibrations by B3LYP-D4 in C-PCM water, in PySCF, 2 runs (14 to 19 atoms): 147 to 234 s each on 16 vCPUs (AMD EPYC).", "relaxation of the lowest candidates by B3LYP-D4 in C-PCM water, in PySCF, 4 runs (2 to 14 atoms): 12 to 169 s each on 4 vCPUs (AMD EPYC).", "vibrations by B3LYP-D4 in C-PCM water, in PySCF, 3 runs (2 to 11 atoms): 7 to 113 s each on 4 vCPUs (AMD EPYC).", "search by a learned potential (OrbMol-v2) plus a model of solvation, 2 runs (2 to 7 atoms): 11 to 22 s each on 4 vCPUs (AMD EPYC)."]}